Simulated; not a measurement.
{"formula": "Al8SbAs7", "space_group": "F-43m", "property": "core-level shift in X-ray photoemission", "of": {"line": "As 3d", "reference": "arsenic, in space group 166"}, "method": {"name": "r²SCAN without spin–orbit coupling, with a core electron taken out of one atom in a supercell of 64 atoms, and the valence electrons relaxed (ΔSCF). Our own script subtracts the reference crystal's result", "program": "VASP 6.6.1, with our DFT code and pydefect 0.10.1 for a charged supercell's images", "known_error": "In our tests on 31 lines of mostly covalent crystals with a gap and no oxygen or halogen, it missed the measured shifts by 0.3 eV on average, usually too high, and by about 0.9 in diamond, AlN and ZnS, while in ionic oxides most shifts were about 1 eV too high."}, "notes": ["The hole leaves the supercell charged. The screening part includes a correction of +0.21 eV for its periodic images, with the electrons' permittivity of 8.5 that our DFT code gives in r²SCAN.", "Counted from the valence band's top, as the known error's measurements of such crystals are too, a shift tells as much of that top as of the atom's charge. Counted from the Fermi level, as most spectra are, the line would lie higher by up to that top's real distance from the conduction band. The top is r²SCAN's, whose error differs between kinds of state, so a small shift between two crystals with unlike tops may be the functional's.", "If the valence band's top is mainly of the p states of Sb, spin–orbit coupling would raise it, and the shift with it, by tenths of an eV.", "The sites of As are numbered as the structure lists them, and a value without a site is the mean over its atoms.", "A positive shift is a higher binding energy than the reference's. The initial-state part is from the level's depth in the ground state, and the screening part is positive where the hole is screened less well than in the reference. Satellites, vibrations and surfaces are left out.", "The level's depth is from the crystal's own cell, and the screening part from two runs of the supercell with the same settings, with the hole and without. There the hole's atom is a species of its own, and the others may have softer PAW files.", "The reference was calculated at its measured structure.", "The remaining notes are on the crystal's structure and ground state.", "The gap in r²SCAN is typically 20 to 30% too narrow, by our tests.", "With spin–orbit coupling a gap in r²SCAN is usually too narrow, so it needn't be nearer the real one than the gap without."], "caution": "Some of these results are doubtful; see the notes after them.", "values": {"binding_energy_from_the_valence_band_top_eV": 40.13, "binding_energy_shift_eV": -1.57, "initial_state_part_eV": -2.12, "screening_part_eV": 0.56, "binding_energy_from_the_valence_band_top_by_site_eV": {"As1": 40.21, "As2": 40.12}, "binding_energy_shift_by_site_eV": {"As1": -1.49, "As2": -1.58}, "initial_state_part_by_site_eV": {"As1": -2.05, "As2": -2.13}, "screening_part_by_site_eV": {"As1": 0.56, "As2": 0.56}, "counted_from": "the valence band's top", "reference_counted_from": "the Fermi level"}, "structure": {"cell": {"a": 11.485}, "sites": [["Al", "16e", 0.13, 0.13, 0.13], ["Al", "16e", 0.6246, 0.6246, 0.6246], ["Sb", "4a", 0, 0, 0], ["As", "4b", 0.5, 0.5, 0.5], ["As", "24g", 0.5004, 0.25, 0.25]], "relaxed_in": "r²SCAN", "starting_structure": "an ordered model of a disordered alloy, made by putting other elements into a structure from the Materials Project or the Crystallography Open Database and relaxing it with the learned potential PET-OMat"}, "ground_state": {"method": "r²SCAN", "program": "our DFT code", "energy_above_hull_meV_per_atom": 20, "magnetic_order": "none"}, "notes_on_the_results": {"notes": ["In the supercell of the reference, arsenic, the hole raises the Fermi level by 0.2 eV, so these energies may all be too low by up to that much."]}, "run_times": {"this_property": ["Our DFT code, r²SCAN DFPT permittivity and Born charges with their ground state (16 atoms, 4×4×4 k-mesh, 4×4×4 k-mesh for the density and further k-points of its own for the field's response): 19 s on 16 vCPUs (AMD EPYC).", "pydefect, image-charge correction: 1 s on 4 vCPUs (AMD EPYC).", "Its runs, timed or not, include those on its reference."]}}